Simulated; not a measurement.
{"formula": "SrFe2Cl8", "space_group": "C2/c", "property": "altermagnetism and spin splitting", "method": {"name": "r²SCAN+U+rVV10 (U = 2.5 eV on Fe)", "program": "dft", "known_error": "Its classing of a given order agreed with a second analysis for all 137 antiferromagnets in our tests, so it is as sure as the calculated order and structure."}, "notes": ["The remaining notes are on the crystal's structure and ground state.", "In our tests on five chlorides and bromides, the gap in r²SCAN with a U was up to 1.5 eV too narrow.", "r²SCAN+U+rVV10 can choose the wrong magnetic order, or give one to a crystal that really has none."], "caution": "The crystal's structure or ground state is in some doubt; see the notes after the results.", "values": {"is_altermagnet": false, "largest_spin_moment_within_a_sphere_μB": 3.86, "best_other_order_less_best_altermagnet_meV_per_magnetic_atom": -3.8}, "structure": {"cell": {"a": 16.172, "b": 9.243, "c": 10.84, "beta": 131.02}, "sites": [["Sr", "4e", 0, 0.0358, 0.25], ["Fe", "8f", 0.0975, 0.2684, 0.0548], ["Cl", "8f", 0.0707, 0.1661, 0.6123], ["Cl", "8f", 0.1078, 0.4824, -0.011], ["Cl", "8f", 0.1485, 0.2543, 0.3012], ["Cl", "8f", 0.194, 0.1087, 1.0403]], "relaxed_in": "r²SCAN+U+rVV10 (U = 2.5 eV on Fe)", "starting_structure": "a calculated one from the Alexandria database"}, "ground_state": {"method": "r²SCAN+U+rVV10", "program": "dft", "energy_above_hull_meV_per_atom": 56, "magnetic_order": "antiferromagnetic"}, "notes_on_the_results": {"notes": ["In the calculated order, spins are parallel out to 4.98 Å, and opposed in all of the Fe–Fe pairs at 5.12 Å and in none at 5.57 Å. The real crystal's pattern can be another.", "It isn't an altermagnet, since a translation takes one spin's atoms to the other's, which makes the two spins' bands the same at every k-point. Of the orders that were searched, the best altermagnet lies 3.8 meV per Fe higher. That compares the best order of each sort on the structure and k-points of the search's rougher runs, and so leaves out what each gains by relaxing.", "The remaining notes are on the crystal's structure and ground state.", "The crystal's relaxation moved far from the starting structure.", "Another structure of this formula, one built by analogy with a form of SrAl₂Cl₈, in space group I4_1/acd, lies 5 meV per atom below the crystal."]}}